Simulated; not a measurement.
{"formula": "Ac4Ir2Se", "space_group": "R-3m", "property": "plasma frequency and Fermi velocity", "method": {"name": "r²SCAN+rVV10", "program": "The DFT code and BoltzTraP2 26.3.1", "known_error": "In our tests on 28 metals, its plasma frequencies missed the measured ones by 13% in the median and were mostly too high, most of all in the magnets Fe and FeSn, at 1.7 and 2.6 times the measured."}, "notes": ["BoltzTraP2 interpolated the bands from 1909 irreducible k-points. The sums over the Fermi surface are at 300 K, without spin–orbit coupling. The plasma frequency is Drude's, unscreened. All electrons are taken to have one mean free path λ, which isn't calculated. Correlations that make electrons heavier are left out."], "caution": "Some of these results are doubtful; see the notes after them.", "structure": {"cell": {"a": 4.355, "c": 42.705}, "sites": [["Ac", "6c", 0, 0, 0.1242], ["Ac", "6c", 0, 0, 0.2845], ["Ir", "6c", 0, 0, 0.4225], ["Se", "3a", 0, 0, 0]], "relaxed_in": "r²SCAN+rVV10", "starting_structure": "a calculated one from the Alexandria database"}, "values": {"plasma_frequency_eV": 0.89, "rms_fermi_velocity_1e5_m_per_s": 2.42, "resistivity_times_mean_free_path_1e-16_ohm_m2": 166, "lowest_plasma_frequency_eV": 0.6, "highest_plasma_frequency_eV": 1.0, "resistivity_times_mean_free_path_along_best_axis_1e-16_ohm_m2": 134, "resistivity_times_mean_free_path_along_worst_axis_1e-16_ohm_m2": 315}, "ground_state": {"method": "r²SCAN+rVV10", "program": "dft", "energy_above_hull_meV_per_atom": 0, "magnetic_order": "none"}, "notes_on_the_results": {"notes": ["The plasma frequency is 1.00 eV in the ab plane and 0.60 along c, with a root mean square of 0.89. On their own k-mesh, these sums have 0.17 states per eV and atom at the Fermi level.", "The resistivity times λ is 134 × 10⁻¹⁶ Ω m² in the ab plane and 315 along c, with a harmonic mean of 166.", "In this method it has few carriers, whose number rests on a slight overlap of the bands, so these figures are only rough.", "The remaining notes are on the crystal's structure and ground state.", "The ground state's bands, in r²SCAN+rVV10, touch or overlap only slightly, and that functional can close a real gap."]}, "run_times": {"this_property": ["r²SCAN+rVV10 single point with band energies (7 atoms, 256 k-points, bands at 48 k-points): 82 s on 4 vCPUs (Intel Xeon).", "r²SCAN+rVV10 single point with band energies, 8 runs (7 atoms, 256 k-points): from 23 s (bands at 111 k-points) to 3.2 min (bands at 625 k-points) on 16 vCPUs (Intel Xeon), summing to 10 min.", "BoltzTraP2, band interpolation and Boltzmann transport, 5 runs (7 atoms, 4 bands): from 2 s (264 irreducible k-points) to 17 s (1,909 irreducible k-points) on 4 vCPUs, summing to 29 s.", "Together these used 2.8 vCPU-hours."]}}